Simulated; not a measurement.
{"formula": "Ba4B2ON4", "space_group": "Cmce", "property": "point defect", "of": {"defect": "Ba vacancy", "site": ["Ba", "8f", 0, 0.1936, 0.3065]}, "method": {"name": "DD-RSH-CAM supercell at one k-point, with the atoms held where r²SCAN left them after a search in PBEsol, and corrected for its size", "program": "VASP 6.6.1, with our DFT code for the band gap and the permittivities, and pydefect 0.10.1 for the correction"}, "notes": ["The remaining notes are on the crystal's structure and ground state.", "The gap in r²SCAN is typically 20 to 30% too narrow, by our tests."], "caution": "Some of these results are doubtful; see the notes after them.", "structure": {"cell": {"a": 15.813, "b": 7.295, "c": 7.323}, "sites": [["Ba", "8d", 0.1741, 0, 0], ["Ba", "8f", 0, 0.1936, 0.3065], ["B", "8d", 0.3623, 0, 0], ["O", "4a", 0, 0, 0], ["N", "16g", 0.1342, 0.13, 0.6289]], "relaxed_in": "r²SCAN", "starting_structure": "a measured one from the Crystallography Open Database"}, "values": {"host_band_gap_eV": 4.9, "stable_charges": null, "transition_levels": [{"charges": "+4/+3", "above_valence_band_eV": 0.73, "below_conduction_band_eV": 4.17}, {"charges": "+3/+1", "above_valence_band_eV": null, "below_conduction_band_eV": null}, {"charges": "+1/-2", "above_valence_band_eV": null, "below_conduction_band_eV": null}]}, "ground_state": {"method": "r²SCAN", "program": "our DFT code", "energy_above_hull_meV_per_atom": 0, "magnetic_order": "none"}, "notes_on_the_results": {"notes": ["Charges from +4 to −2 were calculated, in a supercell of 66 atoms whose images lie 10.3 Å apart. There, at one mean-value k-point, away from Γ, VASP relaxed 36 defect structures with PBEsol, and then, with r²SCAN, the best at each charge that the defect held. A relaxation stops, often at its first step in the second functional, once it is predicted to gain under 4 meV more in the first or 8 meV in the second, and that gain is counted. One that runs out of steps may have up to 50 meV left. The size correction (after Kumagai and Oba) uses a static permittivity of 16.3 to 18.0 by axis. Of two sites it is on the one that is lowest at a charge of −2, by 0.25 eV in PBEsol. Its other charges were started only there, and on another site its levels may differ.", "VASP then ran DD-RSH-CAM on eight of the defect's structures and on the perfect cell, with the atoms held. Those are the states that were stable in r²SCAN or might become so, and the hybrid hasn't tested any other charge. The valence-band top is the perfect cell's highest level, moved by r²SCAN's step from its k-point to the true top, and the gap of 4.9 eV is DD-RSH-CAM's by our DFT code. DD-RSH-CAM's share of exact exchange falls from 100% at short range to 24% at long range, which is the inverse of the crystal's electronic permittivity, and is half way between at 0.4 Å.", "The study in r²SCAN has these doubts. The closed shell at a charge of +2 came out unstable beside a stable open one, from whose structure it wasn't started. So a lower form or spin of it may have been missed, and its energy and levels aren't settled. The closed shell at a charge of 0 came out unstable beside a stable open one, from whose structure it wasn't started. So a lower form or spin of it may have been missed, and its energy and levels aren't settled. The hybrid ran only on its structures, so a level beside a charge of +2 and 0 isn't settled here either.", "As the Fermi level rises through the gap, the defect's charge seems to go from +4 to +3, then +1, then −2. (+4/+3) lies 0.73 eV above the valence-band top and 4.17 eV below the conduction-band bottom. (+3/+1) isn't settled, and came out 1.27 eV above the valence-band top and 3.63 eV below the conduction-band bottom. It takes more than one electron at once (negative U), and there the charge +2 lies 0.89 eV higher. (+1/−2) isn't settled, and came out 1.72 eV above the valence-band top and 3.19 eV below the conduction-band bottom. It takes more than one electron at once (negative U), and there the charge 0 lies 1.17 eV higher and −1 lies 0.54 eV higher.", "Counting from the valence-band top, the study from r²SCAN's energies, in HSE06's gap of 4.0 eV, has (+4/+3) at 0.37 eV; (+3/+1) at 0.46 eV; (+1/−2) at 0.97 eV. That puts (+4/+3) 3.64 eV, (+3/+1) 3.54 eV and (+1/−2) 3.03 eV below HSE06's conduction-band bottom. Not all of that study's levels are settled.", "At a charge of −2, its 2 nearest O (at first 2.65 Å away) move about 0.1 Å outwards, its 6 nearest N (at first 2.80 to 3.21 Å away) move by 0.1 to 0.4 Å outwards, and its 2 nearest B (at first 2.96 Å away) move by under 0.05 Å on average. At a charge of +1, with one unpaired electron and 90% of the atoms' spin on two N, one B atom nearby moves 1.8 Å, and then has 3 N at 1.38 to 1.45 Å, and two N have formed a bond of 1.47 Å. At a charge of +3, with one unpaired electron and 60% of the atoms' spin on one N, one N atom nearby moves 3.4 Å, into the empty site, and then has 1 O at 1.36 Å, 1 N at 1.37 Å and 1 B at 1.62 Å, while one other N atom moves 2.1 Å. At a charge of +4, one N atom nearby moves 3.3 Å, into the empty site, and then has 1 O at 1.30 Å and 1 N at 1.30 Å, while one other N atom moves 2.0 Å.", "At a charge of +4, DD-RSH-CAM leaves a force of 2.3 eV/Å, net of any in the perfect cell, on an atom, so that state might gain up to some tenths of an eV by relaxing.", "At a charge of +4 and 0 at least one starting structure didn't settle, or rearranged the whole cell, and is left out. At a charge of 0 or above, the vacancy's holes can bond the anions around it in many ways. So further starting structures brought those anions together, or moved one towards the empty site. The most promising new structures, if any, were also relaxed in r²SCAN, and count where it finds them clearly lower. A still lower one isn't ruled out.", "At a charge of +3 it has in effect become N on Ba's site beside a vacancy of N. No barrier to that change was calculated, so a plain vacancy may persist, with other levels. Only the nearest neighbours are listed, so longer bonds may be left out.", "In the study in r²SCAN, the last hole at a charge of +4 is bound hardly more deeply, if at all, than one that traps itself in the perfect crystal, which gains 0.25 eV with its self-interaction avoided. So it may belong or pass to the host, and that charge may not be stable. In our tests on nine oxides of Zn, Cd or main-group metals, DD-RSH-CAM's gap was always wider than the measured one, by 0.7 eV on average. So this gap may be too wide, and levels may lie nearer one edge or both than is given."], "on_the_method": {"known_error": "This sort of defect wasn't checked systematically, but donors' levels deeper than 0.1 eV were 0.4 eV from measured ones on average, and anion vacancies' 0.2 eV."}}, "run_times": {"this_property": ["Our DFT code, r²SCAN DFPT permittivity and Born charges with their ground state (22 atoms, 36 k-points, further k-points of its own for the field's response): 16 s on 16 vCPUs (AMD EPYC).", "Our DFT code, RPA@r²SCAN dielectric matrix at one q-point with its ground state (22 atoms, 4 k-points, 1,762 empty bands, 150 eV screening cutoff): 59 s on 16 vCPUs (AMD EPYC).", "Our DFT code, DD-RSH-CAM single point (22 atoms, 3×3×3 k-mesh): 2.1 min on 16 vCPUs (Intel Xeon).", "Our DFT code, DD-RSH-CAM's screened stand-in single point with band energies (22 atoms, 3×3×3 k-mesh, bands at 2 k-points): 75 s on 16 vCPUs (AMD EPYC).", "Our DFT code, r²SCAN single point (22 atoms, 36 k-points): 8 s on 4 vCPUs (AMD EPYC).", "Our DFT code, HSE06 single point with band energies, 2 runs (22 atoms, 3×3×3 k-mesh): 55 s (bands at 1 k-point) and 2.9 min (bands at 2 k-points) on 16 vCPUs.", "Our DFT code, r²SCAN single point with band energies (22 atoms, 48 k-points, bands at 4 k-points): 15 s on 4 vCPUs (AMD EPYC).", "Our DFT code, r²SCAN DFPT Γ-point phonons, permittivity and Born charges with their ground state (22 atoms, 36 k-points, further k-points of its own for the field's response): 55 s on 16 vCPUs (AMD EPYC).", "pydefect, finite-size charge corrections, 52 runs: 1 to 9 s each on 4 vCPUs, summing to 2.5 min.", "Its runs, timed or not, include those on the perfect crystal, and the semilocal search for the defect's structures."]}}